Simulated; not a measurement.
{"formula": "Rb2Cu3InF12", "space_group": "C2/m", "property": "orbital make-up of the electronic states", "method": {"name": "r²SCAN, with Löwdin's projections of the states", "program": "our DFT code", "known_error": "In our tests on 61 crystals, our DFT code and VASP agreed within 0.05 eV on a centre and 1 point on a share nine times in ten, but another choice of orbitals often changes a share by 10 to 60% of itself, and typically moves a centre by 0.1 eV, or by 0.3 for an early metal's d and 0.7 for a metal's p."}, "notes": ["Our DFT code projects the states on free atoms' orbitals, made orthogonal by Löwdin's method, and our own script averages over energy, so counts and shares are approximate.", "A shell's centre is the mean energy of the middle 80% of its filled states, over all its element's atoms, and its marks are the means around their 10% and 90% points. Its count includes its share of the bonds, so a formally empty shell has one too.", "What a shell has below the lowest energy that is counted, as in the 2s bands of N, O and F, is left out, so its count can be short.", "Energies are from the Fermi level, and states are counted down to −12 eV, or −17 for Rb 4p and In 5s. A shell may have gaps between its marks, so its centre is a mean and needn't be a level. Weight in a distant band can pull a mark far out, and the centre too.", "Densities of states are of both spins, and are converged to about 5%, except beside narrow peaks and in dips. Those at the Fermi level are averaged over about 0.1 eV, so beside a steep edge they take in its tail.", "The empty d shell of Rb isn't projected on, though those of Ca, Sr and Ba are. So the other atoms' figures take in part of that weight, and can read up to about a fifth higher than they would beside one of those three.", "The rest of the states lies in shells that aren't named, such as most elements' outer s, or in no orbital, as between the atoms. Most metals' empty p shells aren't projected on, so their neighbours' counts and shares take in part of that weight.", "These states are calculated without spin–orbit coupling, which would split In 5p and Rb 4p.", "The remaining notes are on the crystal's structure and ground state.", "Without a U, r²SCAN can turn an insulating oxide or halide with moments into a metal.", "r²SCAN can give a metal moments that are too large, or that the real one lacks, and can choose the wrong order."], "caution": "The crystal's structure or ground state is in some doubt; see the notes after the results.", "structure": {"cell": {"a": 12.189, "b": 7.357, "c": 7.532, "beta": 124.97}, "sites": [["Rb", "4i", 0.3963, 0, 0.6669], ["Cu", "2a", 0, 0, 0], ["Cu", "4e", 0.25, 0.25, 0], ["In", "2c", 0, 0, 0.5], ["F", "4i", 0.1071, 0, 0.3703], ["F", "4i", 0.3091, 0, 0.0151], ["F", "8j", 0.1161, 0.2233, 0.6934], ["F", "8j", 0.1227, 0.1873, 0.059]], "relaxed_in": "r²SCAN", "starting_structure": "a calculated one from the Alexandria database"}, "values": {"filled_shells": {"Rb 4p": {"electrons_per_atom": 6.0, "centre_eV": -9.75, "lower_mark_eV": -9.8, "upper_mark_eV": -9.7}, "Cu 3d": {"electrons_per_atom": 8.9, "centre_eV": -3.3, "lower_mark_eV": -6.2, "upper_mark_eV": -1.2}, "In 5s": {"electrons_per_atom": 0.4, "centre_eV": -6.81, "lower_mark_eV": -7.5, "upper_mark_eV": -4.4}, "In 5p": {"electrons_per_atom": 0.5, "centre_eV": -5.19, "lower_mark_eV": -7.0, "upper_mark_eV": -3.5}, "F 2p": {"electrons_per_atom": 5.7, "centre_eV": -4.31, "lower_mark_eV": -6.4, "upper_mark_eV": -2.6}}, "states_at_the_fermi_level_per_eV_per_atom": 0.07, "mean_states_per_eV_per_atom_in_ranges_from_the_fermi_level": {"−1.5 to 0 eV": 0.23, "−0.3 to 0 eV": 0.061, "0 to 0.3 eV": 0.084, "0 to 1.5 eV": 0.15}, "shares_at_the_fermi_level_percent": {"Cu 3d": 66, "F 2p": 31, "the rest": 3}, "states_at_the_fermi_level_per_eV_per_atom_of_its_element": {"Cu 3d": 0.28, "In 5s": 0.003, "In 5p": 0.001, "F 2p": 0.032}}, "ground_state": {"method": "r²SCAN", "program": "our DFT code", "energy_above_hull_meV_per_atom": 15, "magnetic_order": "antiferromagnetic"}, "notes_on_the_results": {"notes": ["Within 1.5 eV of the Fermi level the density of states, per eV and atom and averaged over about 0.1 eV, is highest (0.77) at −1.45 eV. It stays above half of that from −1.58 to −1.18 eV, which reaches beyond those 1.5 eV. Unaveraged, it is under 0.002, as in a gap or a very light band, from about −1.12 to −0.67 eV.", "The remaining notes are on the crystal's structure and ground state.", "The crystal's relaxation began in space group R-3m with 18 atoms in the primitive cell, and didn't keep that symmetry.", "Against the structure on which the magnetic orders were first compared, the lowest one's relaxation strains the crystal by up to 3.5% and shifts atoms by up to 0.30 Å."]}, "run_times": {"this_property": ["Our DFT code, r²SCAN single point with density of states (36 atoms, 75 k-points, 726-point k-mesh for the density of states, spin-polarised): 5.7 min on 16 vCPUs (Intel Xeon)."]}}